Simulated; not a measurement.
{"formula": "BaY2Te4", "space_group": "Pnma", "property": "point defect", "of": {"defect": "Ba on Y's site", "site": ["Y", "4c", 0.059, 0.25, 0.3906]}, "method": {"name": "HSE06 supercell at one k-point, with the atoms held where r²SCAN+rVV10 left them after a search in PBEsol, and corrected for its size", "program": "VASP 6.6.1, with our DFT code for the band gap and the permittivities, and pydefect 0.10.1 for the correction"}, "notes": ["Only the nearest neighbours are listed, so longer bonds may be left out.", "A shallow level's depth isn't the hybrid's own, since the model takes its mass and permittivity from the study in r²SCAN.", "The remaining notes are on the crystal's structure and ground state.", "Without spin–orbit coupling, a narrow gap in r²SCAN+rVV10 of a compound of Sb, Te, Hg or Tl can be too wide as well as too narrow.", "With spin–orbit coupling a gap in r²SCAN+rVV10 is usually too narrow, so it needn't be nearer the real one than the gap without."], "caution": "Some of these results are doubtful; see the notes after them.", "structure": {"cell": {"a": 13.708, "b": 4.458, "c": 16.193}, "sites": [["Ba", "4c", 0.2385, 0.25, 0.1695], ["Y", "4c", 0.059, 0.25, 0.3906], ["Y", "4c", 0.0815, 0.25, 0.9036], ["Te", "4c", 0.0914, 0.25, 0.5765], ["Te", "4c", 0.2956, 0.25, 0.8387], ["Te", "4c", 0.3723, 0.25, 0.5292], ["Te", "4c", 0.4726, 0.25, 0.284]], "relaxed_in": "r²SCAN+rVV10", "starting_structure": "a measured one from the Crystallography Open Database"}, "values": {"host_band_gap_eV": 1.41, "stable_charges": [0, -1], "transition_levels": [{"charges": "0/-1", "above_valence_band_eV": 0.03, "below_conduction_band_eV": 1.38, "kind": "shallow acceptor"}]}, "ground_state": {"method": "r²SCAN+rVV10", "program": "our DFT code", "energy_above_hull_meV_per_atom": 0, "magnetic_order": "none"}, "notes_on_the_results": {"notes": ["Charges from +1 to −1 were calculated, in a supercell of 84 atoms whose images lie 13.4 Å apart. There, at one mean-value k-point, away from Γ, VASP relaxed ten defect structures with PBEsol, and then, with r²SCAN+rVV10, the best at each charge that the defect held. A relaxation stops, often at its first step in the second functional, once it is predicted to gain under 4 meV more in the first or 8 meV in the second, and that gain is counted. One that runs out of steps may have up to 50 meV left. The size correction (after Kumagai and Oba) uses a static permittivity of 14.2 to 15.8 by axis. Of two sites it is on the one that is lowest at a charge of −1, by 0.19 eV in PBEsol. Its other charges were started only there, and on another site its levels may differ.", "VASP then ran HSE06 on two of the defect's structures and on the perfect cell, with the atoms held. Those are the states that were stable in r²SCAN or might become so, and the hybrid hasn't tested any other charge. The valence-band top is the perfect cell's highest level, moved by r²SCAN's step from its k-point to the true top, and the gap of 1.4 eV is HSE06's by our DFT code. These values leave out spin–orbit coupling, which narrows the ground state's gap by 0.20 eV.", "As the Fermi level rises through the gap, the defect's charge goes from 0 to −1. (0/−1) is shallow: no deeper state of its hole was found, and a hydrogen-like model with a calculated band mass of 0.52 free-electron masses binds it by roughly 0.032 eV. No positive state was found to be stable in the gap.", "Counting from the valence-band top, the study from r²SCAN+rVV10's energies, in the same gap, has (0/−1) shallow, about 0.032 eV from the valence-band top by a hydrogen-like model.", "At a charge of −1, it has 6 Te at 3.27 to 3.43 Å, where Y had 6 Te at 3.04 to 3.11 Å, and lies 0.4 Å off the site.", "In HSE06 some of the charge is in a band at a charge of 0, so that state is left out.", "These further numbers aren't settled. A state at a charge of 0 isn't counted, since some of the charge is in a band. If it is counted, then by HSE06's own states, at 0 and −1, (0/−1) lies 0.01 eV above the valence-band top. The energy of so spread a hole depends on the cell. At its one k-point, the perfect crystal's highest filled level lies 0.19 eV below the valence-band top, and the hole gains up to 0.04 eV by exchange with itself.", "The remaining notes are on the crystal's structure and ground state.", "The ground state's band edges weren't searched for again with spin–orbit coupling, so its gap with that may be too wide."], "on_the_method": {"known_error": "This sort of defect wasn't checked systematically, but donors' levels deeper than 0.1 eV were 0.3 eV from measured ones on average, and anion vacancies' 0.5 eV."}}, "run_times": {"this_property": ["Our DFT code, r²SCAN single point (28 atoms, 12 k-points): 37 s on 4 vCPUs (AMD EPYC).", "Our DFT code, r²SCAN single point (28 atoms, 60 k-points): 29 s on 16 vCPUs (AMD EPYC).", "Our DFT code, r²SCAN single point with band energies, 2 runs (28 atoms, 12 k-points): 16 s (bands at 7 k-points) and 62 s (bands at 76 k-points) on 16 vCPUs (AMD EPYC).", "Our DFT code, HSE06 single point with band energies (28 atoms, 6 k-points, bands at 2 k-points): 6.2 min on 32 vCPUs (Intel Xeon).", "Our DFT code, r²SCAN single point with band energies (28 atoms, 24 k-points, bands at 4 k-points): 62 s on 4 vCPUs (Intel Xeon Platinum 8259CL).", "Our DFT code, r²SCAN DFPT Γ-point phonons, permittivity and Born charges with their ground state (28 atoms, 24 k-points, further k-points of its own for the field's response): 13 s on one H100 GPU.", "pydefect, finite-size charge corrections, 13 runs: 2 to 5 s each on 4 vCPUs (AMD EPYC), summing to 41 s.", "Its runs, timed or not, include those on the perfect crystal, and the semilocal search for the defect's structures."]}}